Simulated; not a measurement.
{"formula": "Be2B", "space_group": "Fm-3m", "property": "relaxed structure and ground state", "method": {"name": "vdW-DF-cx", "program": "VASP 6.6.1", "in_general": "The crystal is relaxed with density functional theory in VASP, a plane-wave PAW code, using vdW-DF-cx, a nonlocal van der Waals functional, with spin. DFT starts from a learned potential's guess (PET-MAD or PET-OMat) where that lies near the starting structure, and from the starting structure too where the guess goes far. A few collinear magnetic orders are tried wherever a moment survives, and the relaxation keeps the starting symmetry unless such an order lowers it. All this is at 0 K, for perfectly ordered crystals, without zero-point energy, spin–orbit coupling or a Hubbard U. VASP gives the energies, forces and stresses, and our own optimiser moves the atoms and the cell, with the stress corrected for the finite cutoff."}, "values": {"volume_Å3_per_atom": 8.03, "density_g_per_cm3": 1.99, "formation_energy_eV_per_atom": 0.027, "band_gap_eV": 0.0, "magnetic_order": "none"}, "structure": {"cell": {"a": 4.584}, "sites": [["Be", "8c", 0.25, 0.25, 0.25], ["B", "4a", 0, 0, 0]], "relaxed_in": "vdW-DF-cx", "starting_structure": "a measured one from the Crystallography Open Database", "before_relaxation": {"space_group": "Fm-3m", "cell": {"a": 4.67}, "sites": [["Be", "8c", 0.25, 0.25, 0.25], ["B", "4a", 0, 0, 0]]}}, "measured": ["Measured at an unlisted temperature: a = 4.670 Å (Wyckoff, Crystal Structures, volume 1, 1963; COD 9009052). The relaxed volume is 5.4% smaller."], "notes_on_the_results": {"notes": ["Relaxed Be₂B: space group Fm-3m, 3 atoms in the primitive cell, 8.03 Å³ per atom, 1.99 g/cm³", "Neighbours: Be has 4 B at 1.98 Å and 6 Be at 2.29 Å [BeB₄ tetrahedron]. B has 8 Be at 1.98 Å [BBe₈ cube].", "Formation energy: 0.027 eV per atom, from hcp Be (space group P6_3/mmc) and α-rhombohedral B (space group R-3m).", "Magnetism: no moments survive from a start with parallel spins.", "Band gap (vdW-DF-cx): none, so it is a metal. The density of states at the Fermi level, averaged over about 0.1 eV, is 0.25 per eV per atom."]}, "run_times": {"this_calculation": ["VASP, vdW-DF-cx single point (3 atoms, 6×6×6 k-mesh, spin-polarised, light settings): 7 s on 16 vCPUs (AMD EPYC).", "The learned potential PET-OMat, finite-difference Hessian to precondition DFT's relaxation, 2 runs (3 atoms): 8 to 9 s each on 4 vCPUs (AMD EPYC).", "VASP, vdW-DF-cx relaxation, 2 runs (3 atoms, 3 steps): 14 s (9×9×9 k-mesh) and 27 s (16×16×16 k-mesh) on 16 vCPUs (Intel Xeon).", "VASP, vdW-DF-cx single point with band energies (3 atoms, 12×12×12 k-mesh, bands at 145 k-points): 14 s on 16 vCPUs (Intel Xeon).", "Together these used 18 vCPU-minutes."]}}